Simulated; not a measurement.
{"formula": "RbAg2IrBr8", "space_group": "P-1", "property": "relaxed structure and formation energy", "method": {"name": "r²SCAN+rVV10", "program": "dft", "known_error": "On compounds with a large volume per atom in our tests, it missed measured formation enthalpies by 0.06 eV per atom and volumes by 1.7% on average. Its competing phases and elements may have used any of our builds. Put on one zero, their energies agreed within 0.13 meV per atom in nine of ten, but about one magnetic run in fifty ended in another state."}, "notes": ["The values with spin–orbit coupling rest on a further run, with no atom moved and the spins started along c. All the others leave it out.", "The hull is built from a list of measured and predicted phases of these elements, in the same method. Most of those were relaxed by a learned potential and then loosely by DFT, which in a few left the potential's cell as it was.", "In our tests the cohesive energies of 22 transition metals missed by 0.4 eV per atom on average, and a compound carries its elements' errors in proportion.", "The states at the Fermi level are averaged over about 0.1 eV.", "A label such as Br1 counts that element's sites, in the structure's order.", "The formation energy is relative to bcc Rb, fcc Ag, fcc Ir and solid Br₂.", "Our list of phases has no other structure of this formula, so none was compared.", "Without a U, r²SCAN+rVV10 can turn an insulating oxide or halide with moments into a metal.", "r²SCAN+rVV10 can give a metal moments that are too large, or that the real one lacks, and can choose the wrong order."], "caution": "Some of these results are doubtful; see the notes after them.", "structure": {"cell": {"a": 6.518, "b": 6.484, "c": 8.516, "alpha": 76.29, "beta": 82.59, "gamma": 83.27}, "sites": [["Rb", "1a", 0, 0, 0], ["Ag", "2i", 0.4635, 0.5337, 0.2197], ["Ir", "1g", 0, 0.5, 0.5], ["Br", "2i", 0.0731, 0.5422, 0.772], ["Br", "2i", 0.1879, 0.8159, 0.3648], ["Br", "2i", 0.3279, 0.2729, 0.4883], ["Br", "2i", 0.4871, 0.2117, 0.0663]], "relaxed_in": "r²SCAN+rVV10", "before_relaxation": {"source": "a calculated one from the Alexandria database", "space_group": "P-1", "cell": {"a": 6.619, "b": 6.964, "c": 9.162, "alpha": 73.31, "beta": 83.15, "gamma": 86.71}, "sites": [["Rb", "1a", 0, 0, 0], ["Ag", "2i", 0.4379, 0.5003, 0.211], ["Ir", "1g", 0, 0.5, 0.5], ["Br", "2i", 0.123, 0.504, 0.7494], ["Br", "2i", 0.2433, 0.7649, 0.3527], ["Br", "2i", 0.2653, 0.2447, 0.4683], ["Br", "2i", 0.4954, 0.2205, 0.0589]]}}, "values": {"formation_energy_eV_per_atom": -0.596, "energy_above_hull_meV_per_atom": 47, "cohesive_energy_eV_per_atom": 2.81, "band_gap_eV": 0.0, "states_at_fermi_level_per_eV_per_atom": 0.64, "unenhanced_sommerfeld_coefficient_mJ_per_K2_per_mol_of_atoms": 1.5, "density_g_per_cm3": 5.45, "volume_Å3_per_atom": 28.78, "magnetic_order": "ferromagnetic", "kind_of_order_is_decided_in_this_method": false, "net_moment_μB_per_formula_unit": 0.35, "formation_energy_with_spin_orbit_eV_per_atom": -0.601, "band_gap_with_spin_orbit_eV": 0.0, "states_at_fermi_level_with_spin_orbit_per_eV_per_atom": 0.68, "dimensions_of_bonding": 3, "is_polar": false, "nearest_neighbours_Å": {"Ir–Br": 2.45, "Ag–Br": 2.6, "Rb–Br": 3.39}, "neighbours": {"Rb": "10 Br at 3.39 to 3.87 Å [2 more Br at 4.64 Å]", "Ag": "7 Br (5 at 2.60 to 3.01 and 2 at 3.51 to 3.58 Å)", "Ir": "6 Br (2 at 2.45, 2 at 2.48 and 2 at 2.51 Å) [IrBr₆ octahedron]", "Br1": "1 Ir at 2.51 Å, 1 Ag at 3.01 Å (Ir–Br–Ag 107°) and 2 Rb at 3.64 and 3.87 Å", "Br2": "1 Ir at 2.48 Å, 1 Ag at 2.80 Å (Ir–Br–Ag 86°) and 1 Rb at 3.39 Å", "Br3": "1 Ir at 2.45 Å and 2 Ag at 2.62 and 3.51 Å", "Br4": "2 Ag at 2.60 and 2.69 Å (93° apart) and 2 Rb at 3.49 and 3.76 Å"}, "shortest_distances_of_other_pairs_Å": {"Ag–Ir": 3.59, "Ag–Ag": 3.83}, "lowest_mixture_of_other_formulas": [{"formula": "RbAgBr3", "space_group": "Pm-3m", "share_of_atoms": 0.417, "formation_energy_eV_per_atom": -1.045, "structure_is_by_analogy": true}, {"formula": "IrBr3", "space_group": "Fddd", "share_of_atoms": 0.333, "formation_energy_eV_per_atom": -0.388, "structure_is_by_analogy": true}, {"formula": "Ag3Br4", "space_group": "C2/m", "share_of_atoms": 0.194, "formation_energy_eV_per_atom": -0.397, "structure_is_by_analogy": true}, {"formula": "Br2", "share_of_atoms": 0.056}], "energy_above_that_mixture_meV_per_atom": 47}, "notes_on_the_results": {"notes": ["DFT reaches this structure both by itself and after a learned potential has taken the relaxation's first steps. No distortion of lower symmetry was looked for, except any that an order of spins or orbitals brings, so the crystal may be unstable against one.", "The crystal's relaxation moved far from the starting structure.", "Through its 7 Br, Ag shares a face with 1 Ir, edges with 2 Ag and 1 Ir, and corners with 2 Ag. Through its 6 Br, Ir shares faces with 2 Ag, and edges with 2 Ag. That count leaves out Rb.", "The magnetic order is undecided, since the lowest states are too close to rank with confidence.", "Spin–orbit coupling takes its largest spin moment from 0.18 to 0.10 μB."]}, "run_times": {"relaxation_and_ground_state": ["The learned potential PET-MAD, first guess at the structure, which DFT may not use (12 atoms): 16 s on 4 vCPUs (Intel Xeon).", "r²SCAN+rVV10 single point, 24 runs: from 9 s (12 atoms, 32 k-points, spin-polarised) to 63 s (24 atoms, 54 k-points, spin-polarised, light settings) on 16 vCPUs (Intel Xeon), summing to 12 min.", "r²SCAN+rVV10 relaxation, 5 runs (12 atoms, spin-polarised): from 11 s (48 k-points, 2 steps) to 75 s (120 k-points, 8 steps) on 16 vCPUs (Intel Xeon), summing to 3.7 min.", "r²SCAN+rVV10 single point with band energies, 2 runs (12 atoms, 280 k-points, spin-polarised): 40 s (bands at 14 k-points) and 92 s (bands at 334 k-points) on 16 vCPUs (Intel Xeon).", "r²SCAN+rVV10 single point with density of states (12 atoms, 75 k-points, 600-point k-mesh for the density of states, spin-polarised): 54 s on 16 vCPUs (Intel Xeon).", "r²SCAN+rVV10+SOC single point with density of states (12 atoms, 75 k-points, 600-point k-mesh for the density of states): 4.1 min on 16 vCPUs (Intel Xeon).", "Together these used 6.1 vCPU-hours."]}}